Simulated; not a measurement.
{"formula": "PbGaSbO6", "space_group": "P-31c", "property": "relaxed structure and formation energy", "method": {"name": "r²SCAN", "program": "dft", "known_error": "On oxides and halides in our tests, it missed measured formation enthalpies by 0.07 eV per atom and volumes by 1% on average. Its competing phases and elements may have used any of our builds. Put on one zero, their energies agreed within 0.13 meV per atom in nine of ten, but about one magnetic run in fifty ended in another state."}, "notes": ["A learned potential took the relaxation's first steps, and DFT finished it. No distortion of lower symmetry was looked for, except any that an order of spins or orbitals brings, so the crystal may be unstable against one.", "The values with spin–orbit coupling rest on a further run, with no atom moved. All the others leave it out. In our tests on four compounds of Pb, formation energies lay 0.12 eV per atom below measured enthalpies on average without the coupling, and 0.03 below with it.", "The hull is built from a list of measured and predicted phases of these elements, in the same method. Most of those were relaxed by a learned potential and then loosely by DFT, which in a few left the potential's cell as it was.", "Without spin–orbit coupling, which lowers free atoms of Tl, Pb, Bi and Po, the cohesive energy is too high.", "Our list of phases has no other structure of this formula, so none was compared."], "caution": "Some of these results are doubtful; see the notes after them.", "values": {"formation_energy_eV_per_atom": -1.498, "energy_above_hull_meV_per_atom": 22, "cohesive_energy_eV_per_atom": 4.3, "band_gap_eV": 0.44, "gap_is_direct": false, "least_direct_gap_eV": 0.55, "density_g_per_cm3": 7.78, "volume_Å3_per_atom": 11.73, "magnetic_order": "none", "formation_energy_with_spin_orbit_eV_per_atom": -1.463, "band_gap_with_spin_orbit_eV": 0.47, "least_direct_gap_with_spin_orbit_eV": 0.57, "dimensions_of_bonding": 3, "is_polar": false, "nearest_neighbours_Å": {"Ga–O": 1.97, "Sb–O": 1.98, "Pb–O": 2.2}, "neighbours": {"Pb": "6 O at 2.20 Å [PbO₆ octahedron]", "Ga": "6 O at 1.97 Å [GaO₆ octahedron, angles 83 to 94°]", "Sb": "6 O at 1.98 Å [SbO₆ octahedron, angles 82 to 94°]", "O": "1 Ga at 1.97 Å, 1 Sb at 1.98 Å and 1 Pb at 2.20 Å"}, "shortest_distances_of_other_pairs_Å": {"Ga–Sb": 2.98, "Pb–Ga": 3.76, "Pb–Sb": 3.76}, "lowest_mixture_of_other_formulas": [{"formula": "GaSbO4", "space_group": "I4_1md", "share_of_atoms": 0.667, "formation_energy_eV_per_atom": -1.797, "structure_is_from": "OQMD"}, {"formula": "PbO2", "space_group": "P4_2/mnm", "share_of_atoms": 0.333, "formation_energy_eV_per_atom": -0.964, "structure_is_from": "the Materials Project"}], "energy_above_that_mixture_meV_per_atom": 22}, "structure": {"cell": {"a": 5.154, "c": 9.181}, "sites": [["Pb", "2b", 0, 0, 0], ["Ga", "2c", "1/3", "2/3", 0.25], ["Sb", "2d", "2/3", "1/3", 0.25], ["O", "12i", 0.0012, 0.3553, 0.1338]], "relaxed_in": "r²SCAN", "before_relaxation": {"source": "a calculated one from the Alexandria database", "space_group": "P-31c", "cell": {"a": 5.236, "c": 9.323}, "sites": [["Pb", "2b", 0, 0, 0], ["Ga", "2c", "1/3", "2/3", 0.25], ["Sb", "2d", "2/3", "1/3", 0.25], ["O", "12i", 0.0012, 0.3572, 0.1338]]}}, "notes_on_the_results": {"notes": ["With a gap as narrow as this crystal's, r²SCAN can put the wrong valley lowest, as it does in Ge.", "Through its 6 O, Pb shares corners with 6 Ga and 6 Sb. Through its 6 O, Ga shares edges with 3 Sb, and corners with 6 Pb. Through its 6 O, Sb shares edges with 3 Ga, and corners with 6 Pb.", "The formation energy is relative to fcc Pb, α-Ga, rhombohedral Sb and O₂ molecules.", "No moments survive from a start with parallel spins.", "The band gap is indirect, from a point near k = (0.6, −0.23, 0.33) to Γ. The least direct gap lies at Γ. Here k is in the reciprocal axes of the conventional cell.", "Spin–orbit coupling changes the gap by at most a third, and on average narrows the direct gaps by under a third of the least one, so the bands are taken not to be inverted by it.", "In r²SCAN, a gap as narrow as this crystal's is often half the real one, or less."]}, "run_times": {"relaxation_and_ground_state": ["The learned potential PET-MAD, first guess at the structure, which DFT may not use (18 atoms): 12 s on 4 vCPUs (AMD EPYC).", "r²SCAN single point, 3 runs (18 atoms): from 11 s (75 k-points) to 49 s (48 k-points, spin-polarised) on 4 vCPUs (Intel Xeon), summing to 79 s.", "r²SCAN relaxation (18 atoms, 144 k-points, 5 steps): 12 s on 16 vCPUs (Intel Xeon).", "r²SCAN single point with band energies (18 atoms, 144 k-points, bands at 73 k-points): 10 s on 16 vCPUs (Intel Xeon).", "r²SCAN single point with band energies (18 atoms, 144 k-points, bands at 22 k-points): 22 s on 4 vCPUs (Intel Xeon).", "r²SCAN+SOC single point with band energies, 2 runs (18 atoms, 75 k-points): 11 s (with a search for the band edges over many further k-points) and 20 s (bands at 9 k-points) on 16 vCPUs (Intel Xeon).", "Together these used 22 vCPU-minutes."]}}